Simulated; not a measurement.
{"formula": "KLaTe4", "space_group": "P4/nbm", "property": "electric field gradients and quadrupole couplings", "method": {"name": "r²SCAN+rVV10", "program": "dft", "known_error": "In our tests on 74 crystals, 83 quadrupole couplings of various elements lay typically 10% from the measured ones, and within 25% four times in five, though small ones can be far off."}, "notes": ["The gradients are for atoms at rest. Vzz is the tensor's principal value of largest size. A coupling is the size of eQVzz/h, for the isotope's tabulated quadrupole moment Q (Stone, IAEA, INDC(NDS)-0833, 2021).", "Spin–orbit coupling is left out, which can move the gradients at and beside Te. In our tests it moved some heavy elements' by next to nothing, and Bi's in Bi₂Se₃ by over half.", "The remaining notes are on the crystal's structure and ground state.", "Without spin–orbit coupling, a narrow gap in r²SCAN+rVV10 of a compound of Sb, Te, Hg or Tl can be too wide as well as too narrow."], "values": {"sites": {"K": {"Vzz_1e21_V_per_m2": -0.27, "asymmetry": 0.0, "isotope": "39K", "quadrupole_coupling_size_MHz": 0.396, "highest_NQR_line_MHz": 0.198}, "La": {"Vzz_1e21_V_per_m2": 1.81, "asymmetry": 0.0, "Vzz_axis": "along c", "isotope": "139La", "quadrupole_coupling_size_MHz": 8.99, "highest_NQR_line_MHz": 1.93}, "Te": {"Vzz_1e21_V_per_m2": 73.4, "asymmetry": 0.14}}}, "structure": {"origin_choice": 2, "cell": {"a": 6.983, "c": 8.749}, "sites": [["K", "2a", 0.25, 0.25, 0], ["La", "2b", 0.25, 0.25, 0.5], ["Te", "8m", 0.1088, 0.8912, 0.2764]], "relaxed_in": "r²SCAN+rVV10", "starting_structure": "a calculated one from the Alexandria database"}, "ground_state": {"method": "r²SCAN+rVV10", "program": "dft", "energy_above_hull_meV_per_atom": 7, "magnetic_order": "none"}, "run_times": {"this_property": ["r²SCAN+rVV10 single point with electric field gradients (12 atoms, 96 k-points): 38 s on 4 vCPUs (Intel Xeon)."]}}